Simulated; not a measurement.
{"series": "Core levels after adsorption of the compounds MF6 on hydroxylated α-Al₂O₃(0001), with 15.3 bridging OH per nm²", "what_changes": "the central atom M", "about": "These values are gathered from the members' own records, and the series may have further members that aren't given here. A pair of members is compared in the methods that have both. The methods disagree on it if two put it in opposite orders, each by more than any stated margin, and it's otherwise too close to tell if one is within that margin. Signs are counted likewise. A percentage is null where the mean size is within the margin. Agreement between methods doesn't show that they're right.", "quantities": [{"quantity": "F 1s binding energy from the clean face's vacuum level, in eV", "methods_and_checks": ["Plane-wave PAW DFT in VASP 6.6.1, as the difference of total energies with and without a core hole, corrected on a surface for the hole's periodic images. Each functional takes the same structure, which r²SCAN+rVV10 in our DFT code relaxed, mostly from a learned potential's proposal. Each element's binding energies are tied to one measured line, so the functionals' agreement on their size shows little, and it's their changes between members that test them. The runs have a frozen core, and on our test molecules r²SCAN's 2p shifts of Al, Si, P and S were on average 6 to 7% larger than all-electron PySCF's, by up to 0.6 eV, and some metals' were off by as large a share or more. A small shift whose initial- and final-state parts nearly cancel can be off by a larger one. A member with unlike atoms of an element gives the sort that its note names. Unless the quantity names an element, that atom can be of another element from one member to the next, as the one that binds comes first. Outside metals each face has its own zero, its vacuum level, so a change of binding energy between faces includes that of their potentials, and spectra wouldn't show it as it stands. Members can differ in their site and coverage, and their own records have the known errors."], "members": [{"member": "MoF6", "note": "1s of F in MoF6, bonded to Mo; the mean of 5 at 688.84 and 1 at 689.37 in r²SCAN; its own record has a doubt; its sort is unchecked against measurements. At least one line's energy was slow to settle, probably as electrons drifted into a level that the hole pulls down, so every functional's value may include some or all of that transfer. At least one line's values, but for PBEsol's, are from a second start, which stops sooner, with less transfer of electrons, and where a transfer is real the first may be the better.", "r²SCAN": 688.92, "HSE06": 689.03, "PBEsol": 688.87}, {"member": "WF6", "note": "1s of F in WF6, bonded to W; the mean of 5 at 689.33 and 1 at 690.00 in r²SCAN; its own record has a doubt; its sort is unchecked against measurements. At least one line's energy was slow to settle, probably as electrons drifted into a level that the hole pulls down, so every functional's value may include some or all of that transfer. At least one line's values, but for PBEsol's, are from a second start, which stops sooner, with less transfer of electrons, and where a transfer is real the first may be the better.", "r²SCAN": 689.44, "HSE06": 689.5, "PBEsol": 689.41}], "agreement": {"margin": 0.1, "all methods": {"on_each_member's_sign": {"agree": 2, "disagree": 0}, "on_each_pair's_order": {"agree": 1, "disagree": 0}}, "HSE06 against r²SCAN": {"on_each_member's_sign": {"agree": 2, "disagree": 0}, "on_each_pair's_order": {"agree": 1, "disagree": 0}, "mean_difference": 0.085, "mean_absolute_difference_as_percent_of_the_mean_size": 0.0, "mean_absolute_difference_in_changes_between_members_as_percent_of_their_mean_size": 9.6}, "PBEsol against r²SCAN": {"on_each_member's_sign": {"agree": 2, "disagree": 0}, "on_each_pair's_order": {"agree": 1, "disagree": 0}, "mean_difference": -0.04, "mean_absolute_difference_as_percent_of_the_mean_size": 0.0, "mean_absolute_difference_in_changes_between_members_as_percent_of_their_mean_size": 3.8}}}, {"quantity": "shift from the substrate's own line, of a surface atom that the species has changed, in eV", "methods_and_checks": ["Plane-wave PAW DFT in VASP 6.6.1, as the difference of total energies with and without a core hole, corrected on a surface for the hole's periodic images. Each functional takes the same structure, which r²SCAN+rVV10 in our DFT code relaxed, mostly from a learned potential's proposal. Each element's binding energies are tied to one measured line, so the functionals' agreement on their size shows little, and it's their changes between members that test them. The runs have a frozen core, and on our test molecules r²SCAN's 2p shifts of Al, Si, P and S were on average 6 to 7% larger than all-electron PySCF's, by up to 0.6 eV, and some metals' were off by as large a share or more. A small shift whose initial- and final-state parts nearly cancel can be off by a larger one. A member with unlike atoms of an element gives the sort that its note names. Unless the quantity names an element, that atom can be of another element from one member to the next, as the one that binds comes first. Outside metals each face has its own zero, its vacuum level, so a change of binding energy between faces includes that of their potentials, and spectra wouldn't show it as it stands. Members can differ in their site and coverage, and their own records have the known errors."], "members": [{"member": "MoF6", "note": "1s of surface O bonded to H and Al, and to Mo of the species; its own record has a doubt; its sort is unchecked against measurements. Its energy was slow to settle, probably as electrons drifted into a level that the hole pulls down, so every functional's value may include some or all of that transfer. Its values, but for PBEsol's, are from a second start, which stops sooner, with less transfer of electrons, and where a transfer is real the first may be the better.", "HSE06": 2.24, "PBEsol": 1.95}, {"member": "WF6", "note": "1s of surface O bonded to H and Al, and to W of the species; its own record has a doubt; its sort is unchecked against measurements", "r²SCAN": 2.31, "HSE06": 2.41, "PBEsol": 2.16}]}]}